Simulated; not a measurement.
{"formula": "LiNiPO4", "space_group": "Pnma", "property": "the electronic and static permittivities, Born charges and optical vibrations at Γ", "method": {"name": "the dielectric response, starting from the crystal as relaxed in PBEsol", "program": "our DFT code", "run_in": "PBEsol", "as_run": ["Our DFT code calculated the response to a field and the vibrations at Γ by perturbation theory in PBEsol, for the relaxed crystal, in its magnetic order."], "by_quantity": ["birefringence: PBEsol, of the electrons alone, at long wavelengths; in size", "refractive index: PBEsol, of the electrons alone, at long wavelengths"], "in_general": "Perturbation theory gives the electronic permittivity and, except in most magnets, the Born charges. Where it can't take the ground state's functional, another stands in. Harmonic vibrations give the ions' part. Against measurements, r²SCAN's electronic permittivity was typically 5% off (HSE06's 2%), at worst 31% high or 66% low, and the top frequency 3%. Across 120 crystals, r²SCAN's static permittivity was typically 4% off below 20, and 21% above. Our DFT code gives the electrons' response and force constants. A repeat uses VASP. Our own scripts take slopes where runs give only forces or Berry phases, impose symmetry and sum rules, find the modes, and apply Gonze and Lee's formulas.", "caveats": ["In our tests r²SCAN's ε∞ was 7% above measurement in GaAs, but 29% in Cu₂O, whose band edge has d states."]}, "notes": ["Our DFT code calculated the response to a field and the vibrations at Γ by perturbation theory in PBEsol, for the relaxed crystal, in its magnetic order."], "caution": "Some of these results are doubtful; see the notes after them.", "structure": {"cell": {"a": 9.946, "b": 5.821, "c": 4.666}, "sites": [["Li", "4a", 0, 0, 0], ["Ni", "4c", 0.2265, 0.25, 0.4889], ["P", "4c", 0.4053, 0.25, 0.9224], ["O", "4c", 0.0501, 0.25, 0.7009], ["O", "4c", 0.4022, 0.25, 0.2504], ["O", "8d", 0.1678, 0.5396, 0.279]], "relaxed_in": "PBEsol", "starting_structure": "a measured one from the Crystallography Open Database"}, "values": {"electronic_permittivity": 4.41, "static_permittivity": 8.6, "refractive_index": 2.1, "birefringence": 0.055, "lowest_optical_vibration_at_Γ_in_cm⁻¹": 110, "highest_vibration_at_Γ_without_the_longitudinal_shift_in_cm⁻¹": 1085, "highest_vibration_at_Γ_with_the_longitudinal_shift_in_cm⁻¹": 1121}, "notes_on_the_results": {"notes": ["Electronic permittivity ε∞, with the ions held: 4.42 along a, 4.52 along b and 4.29 along c, with a mean of 4.41. Well below the gap and above the vibrations, the mean gives a refractive index of 2.100, and the birefringence is 0.055. In PBEsol, whose gaps are usually too narrow, the least direct gap is only 1.32 eV, so the index and the figures that follow from it may be too large. In our tests r²SCAN's ε∞ was 7% above measurement in GaAs, but 29% in Cu₂O, whose band edge has d states.", "Born charges in e, as means over directions: Li +1.14 (principal values +0.83, +1.20 and +1.39), Ni +2.04 (principal values +1.81, +2.13 and +2.17), P +3.47 (principal values +3.15, +3.47 and +3.78), O1 −1.69 (principal values −2.62, −1.30 and −1.14), O2 −1.66 (principal values −2.54, −1.35 and −1.08), O3 −1.65 (principal values −2.21, −1.68 and −1.05).", "Static permittivity, with the ions free and the cell held: 9.13 along a, 8.34 along b and 8.20 along c, with a mean of 8.55. Of the 4.14 that the ions add to the mean, 0.75 comes from the vibration at 257 cm⁻¹ (kinetic energy 66% Li and 17% O), 0.63 from that at 365 cm⁻¹ (58% Li, 31% O and 10% Ni) and 0.36 from that at 224 cm⁻¹ (41% O, 27% Li and 25% Ni). The polar vibrations' mean frequency, weighted by what each adds and taken over inverse squares, is 332 cm⁻¹. That leaves out those under 224 cm⁻¹, which together add only 0.09.", "Optical vibrations at Γ, without the longitudinal shift, run from 110 to 1085 cm⁻¹, and number 81. The lowest one's kinetic energy is 53% Ni, 35% O and 12% P, and the highest one's 56% O and 42% P. With the field that a long polar wave brings, the highest frequency in any direction is 1121 cm⁻¹."], "on_the_method": {"caveats": ["In PBEsol, whose gaps are usually too narrow, the least direct gap is only 1.32 eV, so the index and the figures that follow from it may be too large."]}}, "run_times": {"this_calculation": ["Our DFT code, PBEsol DFPT Γ-point phonons, permittivity and Born charges with their ground state (28 atoms, 80 k-points, 320-point k-mesh for the field's response in a reduced basis, spin-polarised): 15 min on 16 vCPUs (AMD EPYC)."]}}